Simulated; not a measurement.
{"formula": "Ba2Sr7", "space_group": "P-31m", "property": "Bader charges", "method": {"name": "r²SCAN, with Bader's analysis of the density", "program": "our DFT code", "known_error": "In our tests on over 100 crystals, our DFT code's and VASP's mean charges of an element differed by 0.01 e in the median, and by about 0.3 e at most, in perchlorates, where our DFT code's match a calculation with all the electrons."}, "notes": ["Sites are numbered by element in the order of the structure's list, and are given only where an element's atoms differ by 0.05 e or more.", "A Bader charge is not an oxidation state: in a salt it's usually smaller, and in an alloy it also counts how the atoms share the space.", "Our own script averages the atoms' charges, and gives any maximum of the density on a bond between two like atoms of a non-metal or metalloid to those atoms.", "Electrons between the atoms, as in an electride, count as an atom's unless the density has a maximum there."], "caution": "The crystal's structure or ground state is in some doubt; see the notes after the results.", "values": {"mean_charges_e": {"Ba": 0.23, "Sr": -0.07}, "charges_of_unlike_sites_e": {"Sr1": -0.31, "Sr2": -0.03}, "mean_basin_volumes_Å3": {"Ba": 56.7, "Sr": 59.9}}, "structure": {"cell": {"a": 7.546, "c": 10.802}, "sites": [["Ba", "2c", "1/3", "2/3", 0], ["Sr", "1a", 0, 0, 0], ["Sr", "6k", 0.3315, 0, 0.336]], "relaxed_in": "r²SCAN", "starting_structure": "a calculated one from the Alexandria database"}, "ground_state": {"method": "r²SCAN", "program": "our DFT code", "energy_above_hull_meV_per_atom": 7, "magnetic_order": "antiferromagnetic"}, "notes_on_the_results": {"notes": ["The remaining notes are on the crystal's structure and ground state.", "DFT often gives a metal weak moments that the real one lacks, so this one's may not be real."]}, "run_times": {"this_property": ["Our DFT code, r²SCAN single point with Bader charges, 2 runs (18 atoms, 96 k-points, spin-polarised): 2.5 to 8.0 min each on 16 vCPUs (AMD EPYC)."]}}